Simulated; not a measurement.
{"series": "Ions by the loss of Me from BHₙMe, in the gas", "what_changes": "the number of H ligands, n", "about": "These values are gathered from the members' own records, and the series may have further members that aren't given here. A pair of members is compared in the methods that have both. The methods disagree on it if two put it in opposite orders, each by more than any stated margin, and it's otherwise too close to tell if one is within that margin. Signs are counted likewise. A percentage is null where the mean size is within the margin. Agreement between methods doesn't show that they're right.", "quantities": [{"quantity": "the threshold at 0 K of dissociative attachment, with the electron on what is lost, in eV", "methods_and_checks": ["A threshold is the least energy that an electron has to bring for the parts at rest, with no barrier or resonance calculated, and a negative one means that the step gives out energy. Single points in PySCF, in a triple-zeta basis with diffuse functions (quadruple zeta for CCSD(T)), on ωB97X-D3(BJ) structures, with a shared spin–orbit shift and, unless the value is vertical, zero-point energy. A member may never have been made. Each ion has the lowest form that any start reached. Other isomers weren't searched for, and may lie lower. Thresholds of attachment aren't checked against measurements."], "members": [{"member": "e⁻ + BMe → B + CH3⁻", "ωB97M-V": 4.0, "PBE0-D3(BJ)": 3.99, "r²SCAN-D4": 3.86, "B2GP-PLYP-D3(BJ)": 3.88, "CCSD(T)": 3.83}, {"member": "e⁻ + BHMe → BH + CH3⁻", "ωB97M-V": 3.51, "PBE0-D3(BJ)": 3.96, "r²SCAN-D4": 4.04, "B2GP-PLYP-D3(BJ)": 3.69, "CCSD(T)": 3.37}, {"member": "e⁻ + BH2Me → BH2 + CH3⁻", "ωB97M-V": 4.52, "PBE0-D3(BJ)": 4.49, "r²SCAN-D4": 4.34, "B2GP-PLYP-D3(BJ)": 4.44, "CCSD(T)": 4.41}], "agreement": {"margin": 0.05, "all methods": {"on_each_member's_sign": {"agree": 3, "disagree": 0}, "on_each_pair's_order": {"agree": 2, "disagree": 1}}, "PBE0-D3(BJ) against ωB97M-V": {"on_each_member's_sign": {"agree": 3, "disagree": 0}, "on_each_pair's_order": {"agree": 2, "disagree": 0, "too_close_to_tell": 1}, "mean_difference": 0.137, "mean_absolute_difference_as_percent_of_the_mean_size": 4.1, "mean_absolute_difference_in_changes_between_members_as_percent_of_their_mean_size": 47.5}, "r²SCAN-D4 against ωB97M-V": {"on_each_member's_sign": {"agree": 3, "disagree": 0}, "on_each_pair's_order": {"agree": 2, "disagree": 1}, "mean_difference": 0.07, "mean_absolute_difference_as_percent_of_the_mean_size": 7.1, "mean_absolute_difference_in_changes_between_members_as_percent_of_their_mean_size": 70.3}, "B2GP-PLYP-D3(BJ) against ωB97M-V": {"on_each_member's_sign": {"agree": 3, "disagree": 0}, "on_each_pair's_order": {"agree": 3, "disagree": 0}, "mean_difference": -0.00667, "mean_absolute_difference_as_percent_of_the_mean_size": 3.2, "mean_absolute_difference_in_changes_between_members_as_percent_of_their_mean_size": 29.7}, "CCSD(T) against ωB97M-V": {"on_each_member's_sign": {"agree": 3, "disagree": 0}, "on_each_pair's_order": {"agree": 3, "disagree": 0}, "mean_difference": -0.14, "mean_absolute_difference_as_percent_of_the_mean_size": 3.5, "mean_absolute_difference_in_changes_between_members_as_percent_of_their_mean_size": 5.9}}}, {"quantity": "the threshold at 0 K of dissociative ionisation, in eV", "methods_and_checks": ["A threshold is the least energy that an electron has to bring for the parts at rest, with no barrier or resonance calculated, and a negative one means that the step gives out energy. Single points in PySCF, in a triple-zeta basis with diffuse functions (quadruple zeta for CCSD(T)), on ωB97X-D3(BJ) structures, with a shared spin–orbit shift and, unless the value is vertical, zero-point energy. A member may never have been made. Each ion has the lowest form that any start reached. Other isomers weren't searched for, and may lie lower. The check that follows covers only the members that are marked as within it. On 16 measured thresholds of dissociative ionisation (of halomethanes, three hydrides and three carbonyls), ωB97M-V is off by a mean of 0.25 eV (2.1%), which passes the limit of 3% that was set beforehand, as do its trends."], "members": [{"member": "e⁻ + BMe → B⁺ + CH3 + 2 e⁻", "ωB97M-V": 12.3, "PBE0-D3(BJ)": 12.56, "r²SCAN-D4": 12.49, "B2GP-PLYP-D3(BJ)": 12.3, "CCSD(T)": 12.12}, {"member": "e⁻ + BHMe → BH⁺ + CH3 + 2 e⁻", "ωB97M-V": 13.3, "PBE0-D3(BJ)": 13.42, "r²SCAN-D4": 13.27, "B2GP-PLYP-D3(BJ)": 13.16, "CCSD(T)": 13.21}, {"member": "e⁻ + BH2Me → BH2⁺ + CH3 + 2 e⁻", "ωB97M-V": 12.73, "PBE0-D3(BJ)": 12.85, "r²SCAN-D4": 12.75, "B2GP-PLYP-D3(BJ)": 12.6, "CCSD(T)": 12.67}], "agreement": {"margin": 0.05, "all methods": {"on_each_member's_sign": {"agree": 3, "disagree": 0}, "on_each_pair's_order": {"agree": 3, "disagree": 0}}, "PBE0-D3(BJ) against ωB97M-V": {"on_each_member's_sign": {"agree": 3, "disagree": 0}, "on_each_pair's_order": {"agree": 3, "disagree": 0}, "mean_difference": 0.167, "mean_absolute_difference_as_percent_of_the_mean_size": 1.3, "mean_absolute_difference_in_changes_between_members_as_percent_of_their_mean_size": 14.0}, "r²SCAN-D4 against ωB97M-V": {"on_each_member's_sign": {"agree": 3, "disagree": 0}, "on_each_pair's_order": {"agree": 3, "disagree": 0}, "mean_difference": 0.06, "mean_absolute_difference_as_percent_of_the_mean_size": 0.6, "mean_absolute_difference_in_changes_between_members_as_percent_of_their_mean_size": 22.0}, "B2GP-PLYP-D3(BJ) against ωB97M-V": {"on_each_member's_sign": {"agree": 3, "disagree": 0}, "on_each_pair's_order": {"agree": 3, "disagree": 0}, "mean_difference": -0.09, "mean_absolute_difference_as_percent_of_the_mean_size": 0.7, "mean_absolute_difference_in_changes_between_members_as_percent_of_their_mean_size": 14.0}, "CCSD(T) against ωB97M-V": {"on_each_member's_sign": {"agree": 3, "disagree": 0}, "on_each_pair's_order": {"agree": 3, "disagree": 0}, "mean_difference": -0.11, "mean_absolute_difference_as_percent_of_the_mean_size": 0.9, "mean_absolute_difference_in_changes_between_members_as_percent_of_their_mean_size": 12.0}}}, {"quantity": "the threshold at 0 K of dissociative attachment, with the electron on what remains, in eV", "methods_and_checks": ["A threshold is the least energy that an electron has to bring for the parts at rest, with no barrier or resonance calculated, and a negative one means that the step gives out energy. Single points in PySCF, in a triple-zeta basis with diffuse functions (quadruple zeta for CCSD(T)), on ωB97X-D3(BJ) structures, with a shared spin–orbit shift and, unless the value is vertical, zero-point energy. A member may never have been made. Each ion has the lowest form that any start reached. Other isomers weren't searched for, and may lie lower. Thresholds of attachment aren't checked against measurements."], "members": [{"member": "e⁻ + BMe → B⁻ + CH3", "ωB97M-V": 3.73, "PBE0-D3(BJ)": 3.45, "r²SCAN-D4": 3.15, "B2GP-PLYP-D3(BJ)": 3.61, "CCSD(T)": 3.63}, {"member": "e⁻ + BHMe → BH⁻ + CH3", "ωB97M-V": 3.43, "PBE0-D3(BJ)": 3.51, "r²SCAN-D4": 3.39, "B2GP-PLYP-D3(BJ)": 3.49, "CCSD(T)": 3.32}, {"member": "e⁻ + BH2Me → BH2⁻ + CH3", "note": "The singlet of BH2⁻ lies too close to its triplet to be sure of its spin.", "ωB97M-V": 4.3, "PBE0-D3(BJ)": 4.02, "r²SCAN-D4": 3.72, "B2GP-PLYP-D3(BJ)": 4.25, "CCSD(T)": 4.2}], "agreement": {"margin": 0.05, "all methods": {"on_each_member's_sign": {"agree": 3, "disagree": 0}, "on_each_pair's_order": {"agree": 2, "disagree": 1}}, "PBE0-D3(BJ) against ωB97M-V": {"on_each_member's_sign": {"agree": 3, "disagree": 0}, "on_each_pair's_order": {"agree": 2, "disagree": 1}, "mean_difference": -0.16, "mean_absolute_difference_as_percent_of_the_mean_size": 5.6, "mean_absolute_difference_in_changes_between_members_as_percent_of_their_mean_size": 41.4}, "r²SCAN-D4 against ωB97M-V": {"on_each_member's_sign": {"agree": 3, "disagree": 0}, "on_each_pair's_order": {"agree": 2, "disagree": 1}, "mean_difference": -0.4, "mean_absolute_difference_as_percent_of_the_mean_size": 10.5, "mean_absolute_difference_in_changes_between_members_as_percent_of_their_mean_size": 62.1}, "B2GP-PLYP-D3(BJ) against ωB97M-V": {"on_each_member's_sign": {"agree": 3, "disagree": 0}, "on_each_pair's_order": {"agree": 3, "disagree": 0}, "mean_difference": -0.0367, "mean_absolute_difference_as_percent_of_the_mean_size": 2.0, "mean_absolute_difference_in_changes_between_members_as_percent_of_their_mean_size": 20.7}, "CCSD(T) against ωB97M-V": {"on_each_member's_sign": {"agree": 3, "disagree": 0}, "on_each_pair's_order": {"agree": 3, "disagree": 0}, "mean_difference": -0.103, "mean_absolute_difference_as_percent_of_the_mean_size": 2.7, "mean_absolute_difference_in_changes_between_members_as_percent_of_their_mean_size": 1.1}}}]}